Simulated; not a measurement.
{"material": "amorphous SiO₂/largely crystalline HfO₂ with an oxide layer of 50% La and 50% Na, at 10.9×10¹⁴ cations/cm²", "family": "thinner and thicker dipole layers between amorphous silica and largely crystalline hafnia", "design": {"dopant": "Na", "codopant": "La", "share": 50, "cations": 12}, "added_cations_1e14_per_cm2": {"La": 5.44, "Na": 5.44}, "method": "Learned potentials made this structure. NEP89 quenched the two films, and PET-MAD relaxed them, and then, with every mass set to 25 u, melted the middle of the stack at 5000 K, held it at 3200 K for 4.5 ps, cooled it to 1400 K in 9 ps and then to 100 K, and relaxed it. r²SCAN at 500 eV (PAW, Γ point, dipole correction) then relaxed it for up to 12 steps, towards 0.12 eV/Å. Atoms tagged 0 stayed where the potentials put them, and those tagged 2 moved as one body. The undoped stacks' and crystalline oxides' values were calculated beforehand in the DFT code, with the same PAW files. A threshold shift is the vacuum step of a blank, which is the same stack with a layer of HfO₂, less this stack's. The blank's layer has as many cations as this one. What HSE06 adds to the blank is taken from a blank with eight. No cell was tested for whether bonds still join the silica to the hafnia.", "check_against_measurements": "At this dose the method failed its check. With La, Al and Y, mean shifts from the blank were 0.37 V off, where predicting no shift gives 0.29, though the three came out in the measured order. From the stack with no layer, which wasn't the check's zero, they were 0.20 V off. The measured values were interpolated or scaled from other doses, and the other elements and quantities are unchecked at this one. Measured with La alone, in other stacks: −55 mV for each 10¹⁴/cm² (Suarez-Segovia et al., IEEE Electron Device Letters), and −0.35 V from a cap of unknown dose (Sato et al., VLSI Symposium 2008). No measured shift was compared for Na.", "limits": "There is no silicon channel, gate metal or fixed charge, and the layer was put at the interface by hand. The potentials have no explicit long-range electrostatics. PET-MAD's energies favour large dipoles more than r²SCAN's do, so it probably exaggerates differences between layers. The slab's free faces can set its gap. The melt's height is fixed by an assumed volume for each oxide, which the added thickness mostly repeats.", "note": "This is one small glass. Its step scatters from glass to glass by 0.6 to 1.2 V, depending on the layer, so only the mean of many is a prediction. A state's shares are as the DFT code divides it among the atoms, and another division would give other shares.", "zero_of_the_shifts": "The blank only adds HfO₂ to HfO₂, which should shift nothing, yet its vacuum step lies 0.41 ± 0.05 V from that of the stack with no layer, for an unknown cause. So the zero of these shifts is unsure by about that much, and those from the blank were mostly more negative than the measured ones.", "threshold_shift_of_all_cells_V": {"mean": -1.613, "standard_error": 0.081, "cells": 126, "mean_from_the_stack_with_no_layer": -1.198}, "r2SCAN": {"vacuum_step_hafnia_less_silica_eV": -0.266, "slab_gap_eV": 4.16, "highest_filled_state_shares": {"O": 0.95, "Si": 0.0, "Hf": 0.04, "La": 0.01, "Na": 0.0}, "lowest_empty_state_shares": {"O": 0.53, "Si": 0.09, "Hf": 0.05, "La": 0.21, "Na": 0.13}, "threshold_shift_V": -1.284, "largest_force_left_eV_per_angstrom": 0.109, "dopants": {"La": {"effective_coordination_number": 5.15, "oxygen_bond_angstrom": 2.414, "share_of_its_oxygens_on_Si": 0.5, "share_of_its_oxygens_on_Hf": 0.54}, "Na": {"effective_coordination_number": 3.93, "oxygen_bond_angstrom": 2.378, "share_of_its_oxygens_on_Si": 0.9, "share_of_its_oxygens_on_Hf": 0.1}}, "Si_O_Si_bridges": 40, "oxygens_on_one_Si": 16, "O_O_bonds": 0}, "structure_from_the_learned_potentials": {"cell_angstrom": [10.5, 10.5, 30.0], "elements": "O Si Si O O O Si O O O O Si O Si Si O Si Si O O O Si Si O O O O O O O O O Si O O O Si Si O O O Si O O O O Si O Si O Si O O O O Si O O Si Si O O Si Si O O Si O Si O O O Hf O O Hf O O Hf O O O Hf Hf Hf O O Hf O O Hf O O Hf O O O Hf O O O O O O Hf Hf O O O O O O O O O O O Hf Hf O O O O O O Hf Hf O O Hf O O Hf Hf Hf O O O O Hf O Hf Hf Hf O La La La O Na O O O O Na O O O Na O O Na Na La La La O Na", "tags": "110111100111101011111011101101111001010000000011000001100111110010010000122122112221122122111222111111122111211212221221112122122211222221111221111111111111111111111111", "positions_angstrom": [[4.749, 1.843, 9.947], [2.13, 8.24, 9.421], [0.545, 3.571, 8.911], [1.617, 2.632, 9.681], [10.395, 4.438, 10.071], [0.942, 2.283, 12.357], [7.531, 2.667, 15.201], [4.433, 6.752, 5.324], [5.133, 9.379, 5.82], [8.747, 9.91, 10.846], [4.818, 5.474, 9.564], [9.508, 5.47, 10.945], [6.5, 1.58, 14.626], [8.955, 9.348, 6.961], [5.215, 7.901, 13.49], [5.259, 4.156, 5.38], [1.785, 9.799, 11.781], [0.348, 7.038, 15.911], [4.698, 7.847, 11.858], [7.21, 2.14, 11.907], [8.388, 4.646, 11.851], [8.358, 6.497, 8.214], [4.426, 9.237, 11.067], [5.764, 4.184, 12.511], [4.277, 4.313, 14.776], [4.256, 7.725, 7.761], [8.834, 6.472, 9.784], [10.38, 6.206, 12.021], [6.817, 6.023, 8.138], [9.187, 10.285, 14.792], [9.486, 6.576, 15.226], [6.355, 9.003, 13.534], [5.849, 0.803, 9.496], [9.848, 2.943, 7.937], [9.446, 10.3, 8.175], [3.395, 10.057, 12.058], [4.066, 5.213, 5.758], [5.625, 4.8, 14.061], [5.896, 3.523, 7.79], [5.955, 1.586, 5.865], [10.474, 4.151, 5.647], [6.244, 3.152, 6.244], [1.408, 8.662, 7.998], [2.59, 8.597, 5.757], [10.284, 9.016, 6.035], [8.441, 7.936, 7.534], [7.084, 3.676, 11.62], [9.793, 1.671, 10.194], [6.064, 0.06, 6.478], [7.864, 3.404, 6.058], [1.165, 8.214, 6.464], [2.559, 4.74, 5.31], [1.379, 4.453, 7.814], [7.42, 1.11, 9.265], [1.463, 0.351, 10.588], [1.242, 4.994, 6.262], [0.971, 6.608, 6.293], [2.506, 6.653, 9.344], [0.751, 1.783, 10.883], [8.856, 0.425, 9.628], [5.742, 10.04, 10.61], [6.87, 4.033, 10.051], [9.262, 3.897, 6.722], [3.867, 6.323, 8.551], [3.502, 9.098, 9.69], [5.434, 0.229, 7.978], [4.122, 8.143, 6.163], [1.43, 8.4, 10.888], [6.134, 4.733, 8.852], [9.126, 5.378, 7.364], [7.634, 10.082, 6.321], [3.843, 5.244, 7.357], [2.83, 8.776, 15.981], [5.712, 7.613, 22.873], [5.71, 10.336, 22.679], [0.469, 2.261, 18.445], [9.211, 7.612, 22.871], [7.463, 5.126, 24.634], [0.478, 7.127, 19.211], [2.329, 6.003, 19.015], [9.214, 10.336, 22.68], [0.461, 2.686, 24.684], [9.211, 3.834, 24.261], [9.381, 4.608, 20.547], [7.416, 2.586, 18.877], [3.96, 5.127, 24.634], [9.209, 2.362, 22.871], [3.778, 7.658, 19.076], [3.96, 7.935, 24.686], [7.461, 2.685, 24.69], [9.068, 10.375, 20.548], [1.867, 8.529, 19.67], [1.914, 3.153, 17.375], [9.213, 9.083, 24.263], [0.462, 7.935, 24.686], [0.462, 10.377, 24.637], [7.194, 9.311, 20.202], [2.461, 4.771, 20.604], [4.246, 9.236, 20.289], [3.71, 9.496, 17.676], [7.408, 6.318, 21.071], [4.116, 3.864, 20.126], [8.997, 1.007, 18.921], [0.46, 5.127, 24.634], [2.212, 3.833, 24.261], [7.584, 7.552, 19.429], [5.666, 6.843, 19.174], [3.935, 6.316, 21.021], [7.461, 10.376, 24.637], [2.052, 1.014, 18.974], [0.434, 0.618, 21.01], [9.213, 5.086, 22.677], [9.599, 8.687, 19.469], [2.212, 10.335, 22.68], [5.712, 5.087, 22.678], [5.712, 2.362, 22.874], [7.846, 7.667, 17.454], [5.712, 3.833, 24.261], [7.461, 6.498, 23.161], [6.462, 4.383, 18.504], [7.47, 1.131, 21.07], [0.465, 6.188, 20.991], [2.212, 2.361, 22.872], [3.608, 7.148, 17.09], [3.961, 2.686, 24.687], [3.961, 1.246, 23.162], [5.77, 5.058, 20.37], [7.462, 7.934, 24.688], [2.21, 5.086, 22.678], [2.212, 9.082, 24.262], [9.31, 3.592, 18.632], [3.903, 1.098, 21.09], [0.46, 6.497, 23.16], [5.712, 9.083, 24.263], [0.46, 1.247, 23.161], [2.211, 7.613, 22.87], [3.961, 10.377, 24.638], [9.017, 2.681, 14.555], [6.965, 4.281, 14.903], [2.348, 10.339, 20.543], [2.709, 0.26, 15.56], [7.46, 1.247, 23.163], [3.961, 6.498, 23.16], [5.656, 0.169, 20.542], [7.545, 3.735, 20.647], [3.718, 1.26, 17.394], [7.77, 0.197, 13.019], [2.853, 5.13, 16.553], [5.748, 6.41, 13.897], [4.833, 1.721, 13.132], [3.907, 8.246, 14.374], [0.074, 1.129, 16.868], [0.902, 9.728, 13.066], [0.374, 6.193, 17.33], [3.712, 3.638, 10.624], [9.108, 6.091, 19.208], [5.823, 1.259, 18.845], [0.734, 3.623, 20.301], [3.02, 0.872, 8.813], [1.71, 6.662, 15.104], [0.684, 8.594, 16.393], [1.841, 6.925, 12.881], [9.718, 8.263, 11.835], [0.533, 1.171, 14.608], [8.281, 5.387, 16.98], [9.008, 9.867, 16.927], [7.6, 2.595, 16.823], [9.555, 4.815, 13.754]]}, "structure_after_r2SCAN": {"cell_angstrom": [10.5, 10.5, 30.0], "elements": "O Si Si O O O Si O O O O Si O Si Si O Si Si O O O Si Si O O O O O O O O O Si O O O Si Si O O O Si O O O O Si O Si O Si O O O O Si O O Si Si O O Si Si O O Si O Si O O O Hf O O Hf O O Hf O O O Hf Hf Hf O O Hf O O Hf O O Hf O O O Hf O O O O O O Hf Hf O O O O O O O O O O O Hf Hf O O O O O O Hf Hf O O Hf O O Hf Hf Hf O O O O Hf O Hf Hf Hf O La La La O Na O O O O Na O O O Na O O Na Na La La La O Na", "tags": "110111100111101011111011101101111001010000000011000001100111110010010000122122112221122122111222111111122111211212221221112122122211222221111221111111111111111111111111", "positions_angstrom": [[4.828, 1.78, 10.0], [2.132, 8.26, 9.416], [0.545, 3.571, 8.911], [1.631, 2.674, 9.705], [10.356, 4.449, 10.051], [0.879, 2.396, 12.367], [7.365, 2.546, 15.05], [4.433, 6.752, 5.324], [5.133, 9.379, 5.82], [8.873, 9.816, 10.867], [4.813, 5.454, 9.561], [9.553, 5.588, 10.899], [6.394, 1.53, 14.276], [8.955, 9.348, 6.961], [5.033, 7.724, 13.37], [5.259, 4.156, 5.38], [1.856, 9.798, 11.8], [0.217, 6.803, 15.505], [4.644, 7.713, 11.706], [7.665, 2.248, 11.879], [8.406, 4.846, 11.84], [8.358, 6.497, 8.214], [4.433, 9.164, 11.004], [5.822, 4.094, 12.358], [4.078, 4.009, 14.442], [4.256, 7.725, 7.761], [8.858, 6.538, 9.746], [10.487, 6.322, 11.915], [6.817, 6.023, 8.138], [9.013, 10.202, 14.403], [9.244, 6.647, 14.913], [6.126, 8.853, 13.553], [5.886, 0.737, 9.492], [9.848, 2.943, 7.937], [9.446, 10.3, 8.175], [3.488, 9.991, 12.057], [4.066, 5.213, 5.758], [5.465, 4.599, 13.886], [5.896, 3.523, 7.79], [5.955, 1.586, 5.865], [10.474, 4.151, 5.647], [6.244, 3.152, 6.244], [1.408, 8.662, 7.998], [2.59, 8.597, 5.757], [10.284, 9.016, 6.035], [8.441, 7.936, 7.534], [7.247, 3.72, 11.57], [9.876, 1.602, 10.148], [6.064, 0.06, 6.478], [7.864, 3.404, 6.058], [1.165, 8.214, 6.464], [2.559, 4.74, 5.31], [1.379, 4.453, 7.814], [7.461, 1.009, 9.336], [1.598, 0.44, 10.69], [1.242, 4.994, 6.262], [0.971, 6.608, 6.293], [2.516, 6.673, 9.35], [0.782, 1.823, 10.902], [8.926, 0.353, 9.659], [5.789, 9.927, 10.574], [6.945, 4.027, 10.0], [9.262, 3.897, 6.722], [3.867, 6.323, 8.551], [3.506, 9.136, 9.638], [5.434, 0.229, 7.978], [4.122, 8.143, 6.163], [1.47, 8.452, 10.888], [6.134, 4.733, 8.852], [9.126, 5.378, 7.364], [7.634, 10.082, 6.321], [3.843, 5.244, 7.357], [2.747, 8.816, 15.745], [5.523, 7.321, 22.583], [5.522, 10.044, 22.39], [0.23, 1.981, 18.178], [9.023, 7.32, 22.582], [7.275, 4.834, 24.345], [0.288, 6.884, 18.94], [2.134, 5.766, 18.709], [9.025, 10.044, 22.39], [0.272, 2.394, 24.395], [9.023, 3.541, 23.972], [9.177, 4.359, 20.257], [7.241, 2.313, 18.647], [3.772, 4.835, 24.345], [9.021, 2.07, 22.582], [3.569, 7.452, 18.753], [3.772, 7.643, 24.397], [7.272, 2.393, 24.4], [8.875, 10.104, 20.247], [1.656, 8.312, 19.343], [1.572, 2.917, 16.998], [9.024, 8.79, 23.973], [0.274, 7.643, 24.396], [0.274, 10.085, 24.347], [7.01, 9.025, 19.94], [2.263, 4.523, 20.301], [4.032, 8.95, 20.053], [3.589, 9.373, 17.492], [7.216, 6.041, 20.768], [3.893, 3.607, 19.736], [8.81, 0.761, 18.643], [0.272, 4.835, 24.345], [2.024, 3.54, 23.971], [7.38, 7.283, 19.139], [5.439, 6.611, 18.885], [3.741, 6.013, 20.742], [7.273, 10.083, 24.347], [1.855, 0.861, 18.768], [0.235, 0.338, 20.728], [9.025, 4.794, 22.387], [9.395, 8.427, 19.148], [2.024, 10.043, 22.39], [5.524, 4.795, 22.389], [5.524, 2.07, 22.584], [7.601, 7.432, 17.169], [5.524, 3.541, 23.972], [7.272, 6.206, 22.871], [6.301, 4.154, 18.242], [7.287, 0.85, 20.783], [0.283, 5.921, 20.706], [2.024, 2.069, 22.582], [3.277, 7.035, 16.753], [3.773, 2.394, 24.398], [3.773, 0.954, 22.873], [5.563, 4.806, 20.065], [7.274, 7.642, 24.399], [2.022, 4.794, 22.388], [2.023, 8.79, 23.972], [9.104, 3.34, 18.334], [3.724, 0.827, 20.797], [0.272, 6.205, 22.87], [5.524, 8.791, 23.973], [0.272, 0.955, 22.872], [2.023, 7.321, 22.58], [3.773, 10.084, 24.348], [8.933, 2.807, 14.695], [6.714, 4.132, 14.862], [2.157, 10.089, 20.271], [2.798, 0.312, 15.341], [7.272, 0.955, 22.873], [3.772, 6.206, 22.871], [5.47, -0.144, 20.293], [7.356, 3.469, 20.388], [3.607, 1.227, 17.356], [7.453, 0.102, 12.71], [2.632, 4.903, 16.251], [5.485, 6.222, 13.806], [4.199, 1.309, 13.751], [3.617, 8.024, 14.118], [-0.062, 0.678, 16.671], [1.026, 9.777, 13.122], [0.163, 6.124, 17.007], [3.993, 3.58, 10.881], [8.926, 5.844, 18.909], [5.638, 0.993, 18.634], [0.532, 3.37, 19.997], [3.054, 0.967, 8.859], [1.3, 5.922, 14.68], [0.724, 8.354, 15.782], [2.015, 6.73, 12.655], [9.733, 8.306, 12.609], [0.36, 1.185, 14.496], [8.17, 5.204, 16.661], [8.808, 9.519, 16.506], [7.257, 2.206, 16.627], [9.935, 4.678, 13.549]]}, "run_times": ["melt and quench of 2 cells with the learned potential PET-MAD, 64 runs (168 atoms): 3,001 to 10,819 s each on 4 vCPUs (AMD EPYC, Intel Xeon).", "r²SCAN relaxation, 126 runs (168 atoms): 140 to 1,086 s each on 16 vCPUs (AMD EPYC, Intel Xeon).", "HSE06 single point, 4 runs (168 atoms): 629 to 934 s each on 16 vCPUs (AMD EPYC, Intel Xeon)."]}